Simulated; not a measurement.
{"formula": "Mn", "space_group": "P4_132", "property": "magnetic ordering temperature, exchange couplings and magnons", "method": {"name": "r²SCAN linear response, with a classical Monte Carlo", "program": "The DFT code and UppASD 6.0.2"}, "notes": ["The spins are turned slightly, with all the electrons free to relax, and the energy is mapped on E = −Σ J e·e over pairs of unit vectors, so a positive J favours parallel spins.", "The model leaves out anisotropy, which can hold a collinear order against a small gain.", "The Curie–Weiss temperature is much rougher than an ordering temperature, and can have the wrong sign where couplings compete.", "A coupling's neighbours are the number of such pairs that an atom of its first site has, on average.", "An element's sites are numbered as they come in the structure.", "The remaining notes are on the crystal's structure and ground state.", "A real form can lie above another if it is made at high pressure or temperature. DFT can also misrank two forms, as r²SCAN puts rutile above anatase, and hcp Co above bcc.", "r²SCAN can give a metal moments that are too large, or that the real one lacks, and can choose the wrong order.", "r²SCAN's large moments on Mn made several metals' volumes over 5% too large in our tests."], "caution": "Some of these results are doubtful; see the notes after them.", "structure": {"cell": {"a": 6.586}, "sites": [["Mn", "8c", 0.0594, 0.0594, 0.0594], ["Mn", "12d", 0.125, 0.1975, 0.4475]], "relaxed_in": "r²SCAN", "starting_structure": "a measured one from the Crystallography Open Database"}, "values": {"neel_temperature_K": null, "mean_field_temperature_K": null, "curie_weiss_temperature_K": -2230, "model_keeps_the_order": false, "magnon_bandwidth_meV": null, "mean_spins_with_what_they_induce_μB": {"Mn1": 3.18, "Mn2": 3.77}, "chief_couplings": [{"pair": "Mn1–Mn1", "distance_Å": 2.48, "neighbours": 3, "spins": "67% opposed", "J_meV": -171.6}, {"pair": "Mn1–Mn1", "distance_Å": 4.21, "neighbours": 7, "spins": "57% opposed", "J_meV": {"from": -12.6, "to": 38.7}}, {"pair": "Mn1–Mn2", "distance_Å": 2.68, "neighbours": 1, "spins": "opposed", "J_meV": -68.4}, {"pair": "Mn1–Mn2", "distance_Å": 2.68, "neighbours": 2, "spins": "opposed", "J_meV": -49.4}, {"pair": "Mn1–Mn2", "distance_Å": 2.75, "neighbours": 1, "spins": "parallel", "J_meV": 7.7}, {"pair": "Mn1–Mn2", "distance_Å": 2.75, "neighbours": 1, "spins": "parallel", "J_meV": 5.3}, {"pair": "Mn1–Mn2", "distance_Å": 2.75, "neighbours": 1, "spins": "opposed", "J_meV": 0.4}, {"pair": "Mn1–Mn2", "distance_Å": 2.78, "neighbours": 1, "spins": "parallel", "J_meV": -20.9}, {"pair": "Mn1–Mn2", "distance_Å": 2.78, "neighbours": 1, "spins": "parallel", "J_meV": -6.7}, {"pair": "Mn1–Mn2", "distance_Å": 2.78, "neighbours": 1, "spins": "opposed", "J_meV": 1.2}, {"pair": "Mn1–Mn2", "distance_Å": 4.61, "neighbours": 1, "spins": "parallel", "J_meV": -21.3}, {"pair": "Mn1–Mn2", "distance_Å": 4.61, "neighbours": 1, "spins": "opposed", "J_meV": -12.3}, {"pair": "Mn1–Mn2", "distance_Å": 4.61, "neighbours": 1, "spins": "parallel", "J_meV": -6.7}, {"pair": "Mn2–Mn2", "distance_Å": 2.73, "neighbours": 4, "spins": "67% opposed", "J_meV": {"from": -55.9, "to": -40.3}}, {"pair": "Mn2–Mn2", "distance_Å": 2.86, "neighbours": 0.667, "spins": "parallel", "J_meV": 6.1}, {"pair": "Mn2–Mn2", "distance_Å": 2.86, "neighbours": 1.33, "spins": "parallel", "J_meV": -5.8}, {"pair": "Mn2–Mn2", "distance_Å": 4.56, "neighbours": 2, "spins": "parallel", "J_meV": -17.7}]}, "measured": ["Measurements find no magnetic order (quoted by Kaps et al., arXiv:cond-mat/0004493, 2000)."], "ground_state": {"method": "r²SCAN", "program": "dft", "energy_above_hull_meV_per_atom": 21, "magnetic_order": "antiferromagnetic"}, "notes_on_the_results": {"notes": ["In this calculation it is a metal.", "All of one atom's couplings add up to: Mn1 +194, Mn2 +175 meV. In such a sum each counts as positive where it favours this order. The model fades them out between 12 and 24 Å, and each sum is of the faded ones, though the chief couplings are given whole. Pairs that the crystal's symmetry relates have different couplings in this order, which no Heisenberg model on a rigid lattice would give. One cause may be that the order strains the cell, so that the pairs' lengths differ from those listed by up to 0.04 Å. The couplings are therefore averaged, and then add up to: Mn1 +432, Mn2 +191 meV. In the model, parallel spins lie 445 meV per spin above this order, with the structure held.", "Cooled in UppASD, the model ends in a spiral or canted state, 22 meV per spin below this order. That gain is 13.5% of the cooled state's energy. In that state the Mn1–Mn1 pairs at 2.48 Å that are parallel in this order have a mean cosine of −0.75, and the Mn1–Mn2 pairs at 2.68 Å that are opposed in this order have a mean cosine of −0.59. That is for the averaged couplings. With those that were calculated, a small turn lowers this order's energy markedly, so a canted state or another order may lie lower.", "In a classical Monte Carlo (UppASD) the cooled state orders at 1150 K, against 2300 K in mean field. Since that state isn't the collinear order that was calculated, neither of its temperatures is given as a value. Couplings from small turns may not hold so far from the calculated order, so they suggest only that turning some spins would lower it.", "The response is on a k-mesh of 384 points, with a smearing of 0.1 eV.", "A metal's distant couplings converge slowly. In our test on 142 metals of up to 16 atoms, by the force theorem, a k-mesh 1.5 times as fine, with the couplings faded out by 36 Å, changed the mean-field temperature by a median 1%. It changed those stiffnesses and magnon speeds that we would give as values by a median 3%, and one in ten by over 14%, and it reversed the order's stability against small turns in 9 of the metals.", "The remaining notes are on the crystal's structure and ground state.", "Its volume ends 13% larger than in the measured structure from which it began, which is beyond the usual error.", "The crystal lies 21 meV per atom above another structure of this formula, in space group Im-3m.", "A non-collinear magnetic order, of which none was calculated, is likely to be lower.", "In its magnetic order, a distortion strains the crystal by up to 0.9% and shifts atoms by up to 0.04 Å, which is averaged out in the structure that is given."]}, "run_times": {"this_property": ["r²SCAN single point (20 atoms, 48 k-points, spin-polarised, light settings): 25 s on 4 vCPUs (AMD EPYC).", "r²SCAN single point with exchange couplings (20 atoms, 384 k-points, spin-polarised): 23 min on 60 vCPUs (Intel Xeon).", "UppASD, classical Heisenberg Monte Carlo temperature scan with the model's ground state (20 spins and 40,640 couplings per cell, supercells of some thousands of spins): 13 min on 4 vCPUs (AMD EPYC).", "Together these used 24 vCPU-hours."]}}